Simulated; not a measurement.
{"formula": "Ca2SiB2O7", "space_group": "P-42_1m", "property": "spin–orbit splittings at the band edges", "method": {"name": "r²SCAN with spin–orbit coupling", "program": "dft", "known_error": "In our tests on 11 semiconductors with no atom heavier than tellurium, r²SCAN's split-off energies were typically 5% under the measured ones (in Carrier and Wei, arXiv:cond-mat/0403409), while its gaps are usually too narrow, and its spin splittings have had only one test against measurement (Sakano et al., arXiv:1205.3005)."}, "notes": ["The bands, and so the gap, were made self-consistent with spin–orbit coupling, with no atom moved.", "Coordinates of k are in the reciprocal axes of the conventional cell.", "The remaining notes are on the crystal's structure and ground state.", "The gap in r²SCAN is typically 20 to 30% too narrow, by our tests."], "structure": {"cell": {"a": 7.103, "c": 4.806}, "sites": [["Ca", "4e", 0.1604, 0.6604, 0.4895], ["Si", "2a", 0, 0, 0], ["B", "4e", 0.3671, 0.8671, 0.038], ["O", "2c", 0, 0.5, 0.8414], ["O", "4e", 0.3559, 0.8559, 0.7513], ["O", "8f", 0.0788, 0.1764, 0.8132]], "relaxed_in": "r²SCAN", "starting_structure": "a measured one from the Crystallography Open Database"}, "values": {"r²SCAN_gap_without_the_coupling_eV": 6.6, "r²SCAN_gap_with_the_coupling_eV": 6.6, "valence_top_at": "near k = (0.41, 0.41, 0)", "conduction_bottom_at": "Γ", "valence_spin_splitting_meV": 3, "conduction_spin_splitting_meV": 0, "conduction_spin_splitting_coefficient_α_eV_Å": "under 0.05"}, "ground_state": {"method": "r²SCAN", "program": "dft", "energy_above_hull_meV_per_atom": 0, "magnetic_order": "none"}, "notes_on_the_results": {"notes": ["Without the coupling, neither edge is a threefold level that lies clear of the other bands, so no split-off energy is given.", "Spins at the valence edge: the band's two branches lie 2.7 meV apart. The edge lies 0.117 Å⁻¹ from M, where time reversal makes them meet, and 3.4 meV higher than the band there. That is more than the splitting, so the edge has been moved by something else, and no Rashba coefficient describes it.", "Spins at the conduction edge: the band's two branches lie within 1 meV of each other. Near Γ they have no splitting that is linear in k, or one with a coefficient under 0.05 eV Å."]}, "run_times": {"this_property": ["r²SCAN+SOC single point with band energies (24 atoms, 48 k-points, with a search for the band edges): 3.2 min on 16 vCPUs (AMD EPYC)."]}}